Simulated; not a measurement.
{"formula": "AgInO2", "space_group": "P6_3/mmc", "property": "relaxed structure and formation energy", "method": {"name": "r²SCAN", "program": "dft", "known_error": "On oxides and halides in our tests, it missed measured formation enthalpies by 0.07 eV per atom and volumes by 1% on average. Its competing phases and elements may have used any of our builds. Put on one zero, their energies agreed within 0.13 meV per atom in nine of ten, but about one magnetic run in fifty ended in another state."}, "notes": ["A learned potential took the relaxation's first steps, and DFT finished it. No distortion of lower symmetry was looked for, except any that an order of spins or orbitals brings, so the crystal may be unstable against one.", "The hull is built from a list of measured and predicted phases of these elements, in the same method. Most of those were relaxed by a learned potential and then loosely by DFT, which in a few left the potential's cell as it was.", "In our tests the cohesive energies of 22 transition metals missed by 0.4 eV per atom on average, and a compound carries its elements' errors in proportion.", "The formation energy is relative to fcc Ag, tetragonal In and O₂ molecules.", "r²SCAN puts Cu's and Ag's filled d levels too high, so such a compound's gap is typically 0.8 to 1.5 eV too narrow, and can close."], "values": {"formation_energy_eV_per_atom": -1.243, "energy_above_hull_meV_per_atom": 0, "cohesive_energy_eV_per_atom": 3.98, "band_gap_eV": 0.75, "gap_is_direct": false, "least_direct_gap_eV": 1.5, "density_g_per_cm3": 7.17, "volume_Å3_per_atom": 14.75, "magnetic_order": "none", "dimensions_of_bonding": 3, "is_polar": false, "nearest_neighbours_Å": {"Ag–O": 2.08, "In–O": 2.18}, "neighbours": {"Ag": "2 O at 2.08 Å (180° apart)", "In": "6 O at 2.18 Å [InO₆ octahedron, angles 82 to 98°]", "O": "1 Ag at 2.08 Å and 3 In at 2.18 Å"}, "shortest_distances_of_other_pairs_Å": {"Ag–Ag": 3.28, "In–In": 3.28, "Ag–In": 3.68}, "lowest_mixture_of_other_formulas": [{"formula": "In2O3", "space_group": "Ia-3", "share_of_atoms": 0.625, "formation_energy_eV_per_atom": -1.851, "structure_is_from": "the Materials Project"}, {"formula": "Ag2O", "space_group": "Pn-3m", "share_of_atoms": 0.375, "formation_energy_eV_per_atom": -0.148, "structure_is_from": "the Materials Project"}], "energy_above_that_mixture_meV_per_atom": -31}, "measured": ["Measured on InAgO2 (3-layer polytype, R-3m): band gap 2.1 eV (powder, diffuse reflectance).", "Measured on AgInO2 (R-3m): band gap 2.0 eV.", "Measured on AgInO2 (R-3m): optical gap 1.9 eV (optical onset).", "Measured on AgInO2 (3-layer polytype, R-3m): smallest direct gap 3.0 eV (powder, diffuse reflectance).", "Measured on InAgO2 (R-3m): volume 14.63 Å³/atom (diffraction)."], "structure": {"cell": {"a": 3.284, "c": 12.636}, "sites": [["Ag", "2c", "1/3", "2/3", 0.25], ["In", "2a", 0, 0, 0], ["O", "4f", "1/3", "2/3", 0.0851]], "relaxed_in": "r²SCAN", "before_relaxation": {"source": "a calculated one from the Open Quantum Materials Database", "space_group": "P6_3/mmc", "cell": {"a": 3.291, "c": 12.735}, "sites": [["Ag", "2c", "1/3", "2/3", 0.25], ["In", "2a", 0, 0, 0], ["O", "4f", "1/3", "2/3", 0.0857]]}}, "notes_on_the_results": {"notes": ["Through its 6 O, In shares edges with 6 In. That count leaves out Ag.", "Another structure of this formula, a measured one (COD 1509397) in space group R-3m, is level with the crystal, and has nearly the same volume.", "The relaxed crystal is itself among the listed phases, one from the Materials Project, and the Materials Project or the COD lists a sample in its space group.", "No lower state came from starting with parallel or opposed spins.", "The band gap is indirect, from M to Γ. The least direct gap lies at Γ."]}, "run_times": {"relaxation_and_ground_state": ["The learned potential PET-MAD, first guess at the structure, which DFT may not use (8 atoms): 12 s on 4 vCPUs (AMD EPYC).", "r²SCAN single point, 5 runs: from 5 s (8 atoms, 98 k-points, spin-polarised) to 12 s (16 atoms, 64 k-points, spin-polarised, light settings) on 4 vCPUs (AMD EPYC), summing to 35 s.", "r²SCAN relaxation (8 atoms, 243 k-points, 4 steps): 8 s on 4 vCPUs (AMD EPYC).", "r²SCAN single point with band energies, 2 runs (8 atoms, 300 k-points): 4 s (bands at 33 k-points) and 6 s (bands at 109 k-points) on 4 vCPUs (AMD EPYC).", "Together these used 4.3 vCPU-minutes."]}}